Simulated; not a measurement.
{"formula": "Ca11Al14O32", "space_group": "C2", "property": "point defect", "of": {"defect": "O vacancy", "site": ["O", "4c", 0.2189, 0.2957, 0.6302]}, "method": {"name": "HSE06 supercell at one k-point, with the atoms held where r²SCAN left them after a search in PBEsol, and corrected for its size", "program": "VASP 6.6.1, with our DFT code for the band gap and the permittivities, and pydefect 0.10.1 for the correction", "known_error": "Seven anion vacancies' levels were 0.5 eV from measured ones on average."}, "notes": ["Only the nearest neighbours are listed, so longer bonds may be left out.", "The remaining notes are on the crystal's structure and ground state.", "The gap in r²SCAN is typically 20 to 30% too narrow, by our tests."], "caution": "Some of these results are doubtful; see the notes after them.", "values": {"host_band_gap_eV": 4.9, "stable_charges": [2, 1, 0], "further_charges_may_be_stable": true, "transition_levels": [{"charges": "+2/+1", "above_valence_band_eV": 2.56, "below_conduction_band_eV": 2.34}, {"charges": "+1/0", "above_valence_band_eV": 3.21, "below_conduction_band_eV": 1.69}]}, "structure": {"cell": {"a": 16.972, "b": 11.986, "c": 11.945, "beta": 134.74}, "sites": [["Ca", "2a", 0, 0, 0], ["Ca", "2a", 0, 0.4742, 0], ["Ca", "2b", 0, 0.7275, 0.5], ["Ca", "4c", 0.1124, 0.8637, 0.8609], ["Ca", "4c", 0.1338, 0.3558, 0.3882], ["Ca", "4c", 0.2477, 0.1111, 0.6321], ["Ca", "4c", 0.2499, 0.6098, 0.8871], ["Al", "2a", 0, 0.7359, 0], ["Al", "2b", 0, 0.9886, 0.5], ["Al", "4c", 0.017, 0.5936, 0.2498], ["Al", "4c", 0.0176, 0.1269, 0.2868], ["Al", "4c", 0.1255, 0.3592, 0.8735], ["Al", "4c", 0.2263, 0.8772, 0.2124], ["Al", "4c", 0.2325, 0.8434, 0.7496], ["Al", "4c", 0.2492, 0.6098, 0.6251], ["O", "4c", 0.0325, 0.2602, 0.7382], ["O", "4c", 0.0434, 0.4652, 0.8492], ["O", "4c", 0.0556, 0.6449, 0.1548], ["O", "4c", 0.0622, 0.0582, 0.4525], ["O", "4c", 0.0644, 0.6787, 0.748], ["O", "4c", 0.0683, 0.0458, 0.8844], ["O", "4c", 0.0948, 0.8274, 0.034], ["O", "4c", 0.1008, 0.8968, 0.6555], ["O", "4c", 0.1475, 0.5534, 0.436], ["O", "4c", 0.1497, 0.1633, 0.3613], ["O", "4c", 0.1805, 0.4235, 0.2456], ["O", "4c", 0.1918, 0.0145, 0.2232], ["O", "4c", 0.1926, 0.7106, 0.6571], ["O", "4c", 0.2148, 0.4128, 0.8607], ["O", "4c", 0.2174, 0.3052, 0.0659], ["O", "4c", 0.2189, 0.2957, 0.6302]], "relaxed_in": "r²SCAN", "starting_structure": "a calculated one from the Materials Project"}, "ground_state": {"method": "r²SCAN", "program": "our DFT code", "energy_above_hull_meV_per_atom": 14, "magnetic_order": "none"}, "notes_on_the_results": {"notes": ["Charges from +2 to 0 were calculated, in a supercell of 57 atoms whose images lie 10.4 Å apart. There, at one mean-value k-point, away from Γ, VASP relaxed eight defect structures with PBEsol, and then, with r²SCAN, the best at each charge that the defect held. A relaxation stops, often at its first step in the second functional, once it is predicted to gain under 4 meV more in the first or 8 meV in the second, and that gain is counted. One that runs out of steps may have up to 50 meV left. The size correction (after Kumagai and Oba) uses a static permittivity of 5.8 to 6.3 by axis. Of three sites it is on the one that is lowest at a charge of +2, by 2.30 and 2.53 eV in PBEsol. Its other charges were started only there, and on another site its levels may differ. Of the 16 sites that O has, only three were calculated.", "VASP then ran HSE06 on three of the defect's structures and on the perfect cell, with the atoms held. Those are the states that were stable in r²SCAN or might become so, and the hybrid hasn't tested any other charge. The valence-band top is the perfect cell's highest level, moved by r²SCAN's step from its k-point to the true top, and the gap of 4.9 eV is HSE06's by our DFT code.", "As the Fermi level rises through the gap, the defect's charge goes from +2 to +1, then 0. (+2/+1) lies 2.56 eV above the valence-band top and 2.34 eV below the conduction-band bottom. (+1/0) lies 3.21 eV above the valence-band top and 1.69 eV below the conduction-band bottom. No negative state was found to be stable in the gap.", "Counting from the valence-band top, the study from r²SCAN's energies, in the same gap, has (+2/+1) at 2.46 eV; (+1/0) at 3.25 eV.", "At a charge of +2, one Al atom nearby moves 1.2 Å away from the site, and then has 4 O at 1.71 to 1.90 Å. At a charge of +1, with one unpaired electron and 45% of the atoms' spin on one Al, its nearest Al (at first 1.70 Å away) moves about 0.05 Å outwards. At a charge of 0, its nearest Al (at first 1.70 Å away) moves about 0.1 Å inwards.", "No run was made at a negative charge, since the search stops where PBEsol shows no level of the defect's own for more electrons, so such a state isn't ruled out.", "HSE06 often makes so wide a gap too narrow, by a few tenths of an eV or, in the widest, by over 2 eV, so levels may lie further from one edge or both than is given, and one just inside the true gap may be missed."]}, "run_times": {"this_property": ["Our DFT code, r²SCAN single point (57 atoms, 16 k-points): 16 s on 16 vCPUs (AMD EPYC).", "Our DFT code, HSE06 single point (57 atoms, 2×2×2 k-mesh): 3.5 min on 32 vCPUs (AMD EPYC).", "Our DFT code, r²SCAN single point with band energies (57 atoms, 3×3×3 k-mesh, bands at 4 k-points): 28 s on 16 vCPUs (AMD EPYC).", "Our DFT code, r²SCAN DFPT Γ-point phonons, permittivity and Born charges with their ground state (57 atoms, 16 k-points, further k-points of its own for the field's response): 6.4 min on 16 vCPUs (AMD EPYC).", "pydefect, finite-size charge corrections, 10 runs: 2 s each on 4 vCPUs (AMD EPYC), summing to 20 s.", "Its runs, timed or not, include those on the perfect crystal, and the semilocal search for the defect's structures."]}}